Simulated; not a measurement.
{"formula": "SrAuZn2In", "space_group": "I4mm", "property": "plasma frequency and Fermi velocity", "method": {"name": "r²SCAN", "program": "The DFT code and BoltzTraP2 26.3.1", "known_error": "In our tests on 28 metals, its plasma frequencies missed the measured ones by 13% in the median and were mostly too high, most of all in the magnets Fe and FeSn, at 1.7 and 2.6 times the measured."}, "notes": ["BoltzTraP2 interpolated the bands from 1183 irreducible k-points. The sums over the Fermi surface are at 300 K, without spin–orbit coupling. The plasma frequency is Drude's, unscreened. All electrons are taken to have one mean free path λ, which isn't calculated. Correlations that make electrons heavier are left out."], "structure": {"cell": {"a": 4.542, "c": 11.024}, "sites": [["Sr", "2a", 0, 0, 0], ["Au", "2a", 0, 0, 0.3789], ["Zn", "4b", 0, 0.5, 0.2616], ["In", "2a", 0, 0, 0.6274]], "relaxed_in": "r²SCAN", "starting_structure": "a calculated one from the Open Quantum Materials Database"}, "values": {"plasma_frequency_eV": 5.58, "rms_fermi_velocity_1e5_m_per_s": 7.63, "resistivity_times_mean_free_path_1e-16_ohm_m2": 12.8, "lowest_plasma_frequency_eV": 5.23, "highest_plasma_frequency_eV": 5.74, "resistivity_times_mean_free_path_along_best_axis_1e-16_ohm_m2": 11.4, "resistivity_times_mean_free_path_along_worst_axis_1e-16_ohm_m2": 16.9}, "ground_state": {"method": "r²SCAN", "program": "dft", "energy_above_hull_meV_per_atom": 68, "magnetic_order": "none"}, "notes_on_the_results": {"notes": ["The plasma frequency is 5.74 eV in the ab plane and 5.23 along c, with a root mean square of 5.58. On their own k-mesh, these sums have 0.47 states per eV and atom at the Fermi level.", "The resistivity times λ is 11.4 × 10⁻¹⁶ Ω m² in the ab plane and 16.9 along c, with a harmonic mean of 12.8."]}, "run_times": {"this_property": ["r²SCAN single point with band energies, 5 runs (5 atoms, 400 k-points): from 25 s (bands at 66 k-points) to 48 s (bands at 320 k-points) on 4 vCPUs (Intel Xeon), summing to 3.0 min.", "r²SCAN single point with band energies, 2 runs (5 atoms, 400 k-points): 10 s (bands at 1,183 k-points) and 12 s (bands at 399 k-points) on 16 vCPUs.", "BoltzTraP2, band interpolation and Boltzmann transport, 4 runs (5 atoms, 4 bands): from 14 s (66 irreducible k-points) to 23 s (1,183 irreducible k-points) on 4 vCPUs (AMD EPYC), summing to 66 s.", "Together these used 22 vCPU-minutes."]}}